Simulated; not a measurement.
{"formula": "La2MgMnO6", "space_group": "R-3", "property": "pair of antisites", "of": {"defect": "Mg and Mn on each other's sites", "charge": 0}, "method": {"name": "r²SCAN+U (U = 1.7 eV on Mn) supercell, relaxed in a fixed cell", "program": "dft", "known_error": "It wasn't checked against measurement; in our tests larger cells changed it by up to 0.52 eV, and may change it by more where the two atoms aren't neighbours or leave their sites."}, "notes": ["Two nearby atoms of unlike elements, from among La, Mg and Mn, were exchanged in an antiferromagnetic supercell of 80 atoms that repeats every 10.9 Å, and all atoms were relaxed in the fixed cell.", "Only the neutral defect was calculated, though in a crystal with a gap a charged one may cost less.", "The remaining notes are on the crystal's structure and ground state.", "In our tests on oxides, the gap in r²SCAN with a U missed measured ones by 0.5 eV on average, and was about as often too wide as too narrow.", "r²SCAN+U can choose the wrong magnetic order, or give one to a crystal that really has none."], "caution": "Some of these results are doubtful; see the notes after them.", "values": {"energy_to_exchange_two_nearby_atoms_eV": 1.62}, "structure": {"cell": {"a": 5.517, "c": 13.282}, "sites": [["La", "6c", 0, 0, 0.2505], ["Mg", "3a", 0, 0, 0], ["Mn", "3b", 0, 0, 0.5], ["O", "18f", 0.0138, 0.4483, 0.2479]], "relaxed_in": "r²SCAN+U (U = 1.7 eV on Mn)", "starting_structure": "a calculated one from the Materials Project"}, "ground_state": {"method": "r²SCAN+U", "program": "dft", "energy_above_hull_meV_per_atom": 0, "magnetic_order": "antiferromagnetic"}, "notes_on_the_results": {"notes": ["The cheapest pair is Mg–Mn (3.88 Å), whose exchange takes 1.62 eV.", "The mean distance to the atoms that were nearest to each site goes from 2.04 to 1.92 Å with Mn on Mg's site (6 O) and from 1.90 to 2.03 Å with Mg on Mn's site (6 O).", "The exchanged atoms' moments: Mn +2.5 μB, against +2.6 on its own site. Each is counted in a sphere whose size follows the atom's shortest bond, so part of a change can come from that. The crystal's gap in r²SCAN+U is 2.94 eV, and the swap leaves 4.0 empty states in it, about 2.4 eV above the valence band (from 2.1 to 2.7 eV in this cell).", "With a U, electrons can settle in several states. Those beside the swap weren't fully searched, and no start moved an electron between atoms, so a lower state may have been missed.", "A learned potential (PET-OMat) finds the crystal itself ready to distort, which may be its own error, so DFT started from the undistorted crystal. Other minima weren't looked for, and one may be lower. Also relaxed: La–Mg (3.33 Å), 2.85 eV higher; La–Mg (3.37 Å), 3.37 eV higher; La–Mn (3.31 Å), 6.17 eV higher; La–Mn (3.37 Å), 6.30 eV higher."]}, "run_times": {"this_property": ["The learned potential PET-OMat, relaxations of a supercell with an antisite pair (80 atoms, 5 defect positions): 1.9 min on 16 vCPUs (AMD EPYC).", "r²SCAN+U relaxation in a fixed cell, 7 runs (80 atoms, 9 k-points, spin-polarised): from 74 s (5 steps) to 4.8 min (17 steps) on 16 vCPUs (AMD EPYC), summing to 17 min.", "r²SCAN+U single point, 7 runs (spin-polarised): from 8 s (20 atoms, 36 k-points) to 75 s (80 atoms, 16 k-points) on 16 vCPUs (AMD EPYC), summing to 5.2 min.", "Together these used 6.5 vCPU-hours.", "Its runs, timed or not, include those on the perfect crystal."]}}